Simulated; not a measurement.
{"film": "amorphous In–Zn oxide (In:Zn = 1:2)", "defect": "an oxygen vacancy", "method": "Plane-wave PAW DFT in VASP 6.6.1, with the potentials In_d, Ga_d_GW, Zn, O and H, at 450 eV, in a periodic amorphous cell of about 72 metal atoms, made self-consistent at the one k-point (¼, ¼, ¼). Each run begins with a rough one in PBEsol, which in a charged cell gives a BRMIX warning, as it starts from neutral atoms. Every run is a single point at a structure that r²SCAN relaxed in our DFT code, in a cell that a learned potential had quenched. A defect's structure is a minimum from a search about one site. It needn't be the lowest there, nor its charge the stable one. The cell has one defect for about 100 O, and a uniform background cancels any charge. Its O are matched to the perfect film's by the least movement, which also names any vacant site, and a distance from the defect is from the nearest of that site and its H. r²SCAN and LAK are meta-GGAs, and HSE06 is a screened hybrid. A shift is a core electron's binding energy, as XPS sees it, less its element's mean in the perfect cell. An initial-state shift has no hole, and is that of the depth of r²SCAN's 1s level, for the metals too. A shift with the hole comes from the cost in total energy of taking an electron from one atom's O 1s, In 3d, Ga 2p or Zn 2p shell and out of the cell, while the valence electrons relax, without spin, and the atoms and the other core electrons are held. That cost less the 1s level's depth is set against its mean over eight O, or two atoms of that metal, drawn at random from the perfect cell, and the difference is added to the initial-state shift. A defect's cell is aligned with the perfect one on the levels of the half of the atoms that lie furthest from the defect. The atoms described are any hydroxyl's O, the nearest metal to any H on metal and, where electrons are trapped, the nearby metal or pair of metals whose spheres gain most s electrons in r²SCAN. Beside an H, those must also match the metals that hold the electrons in our DFT code. If that leaves no O or no metal, the most changed one is added, which is that within 4 Å whose 1s level the defect moves most, up or down. In, Ga and Zn count as bonded to O within 2.65, 2.35 and 2.5 Å, and to H within 2.45, 2.2 and 2.25, and H to O within 1.3.", "film's_making": "The film is modelled by 7 cubic, periodic and stoichiometric cells of 156 atoms, with no surface and no hydrogen of their own. A learned potential cooled each from a melt, at 10 K/ps from 1,900 to 700 K, at no pressure. 1 more of this film's cells was dropped for beginning to crystallise. r²SCAN relaxed the cells to zero pressure, though a cube keeps a shear stress of about 1 GPa, and aged them: it put a vacancy (neutral, and +2) or a proton at each O, or a hydride beside each metal atom, relaxed, undid that and relaxed again, and kept any form that was over 0.04 eV lower with no O–O or metal–metal bond. A wider search can still find lower ones. A sputtered or ALD film isn't made so, and its structure may differ.", "known_errors": "An initial-state shift can have the wrong sign beside a defect: in our first 450 or so defects, r²SCAN's hole added 0.4 to 1.0 eV at a hydroxyl, and took 0.3 to 1.0 eV from a metal with trapped electrons, 0.2 ± 0.1 from a hydride's metal and 0.1 ± 0.2 from an O beside a vacancy. Beside a charged defect that was alone, with no free carriers, the shifts would be roughly 0.2 eV higher for each positive charge and lower for each negative one, which can be 100% of them, and that isn't added. The few drawn atoms leave the zero of the shifts with a hole unsure by about 0.04 eV, or 8% of a shift of 0.5 eV. In five defects' cells, a cutoff of 600 eV or four k-points moved r²SCAN's shifts by at most 0.01 eV, or 2% of their mean size. Between gases, such shifts were within about 5% of those of PySCF with all electrons, though each metal had only two or three gases. No larger cell was tried, and no second code has repeated a film.", "lab_check": "Against hydroxyls' measured O 1s shifts in eight crystalline hydroxides and oxyhydroxides, r²SCAN's were 14% (0.16 eV) off on average, mostly too small, which passes our bar of 25%. LAK's and HSE06's were 12% off. In amorphous InGaZnO₄, ZnGa₂O₄ and ZnAl₂O₄, seven separations of O 1s from a metal's line, less the same in that metal's own oxide, were 92% (0.23 eV) off in r²SCAN, which misses that bar, though the sources themselves scatter by 0.1 to 0.3 eV. The shifts of metal–metal bonds in GaSe and InSe had the right sign and were 33% too small, but are too few for a test. No shift at a vacancy or a hydride was checked.", "series": "XPS shifts: oxygen vacancies in amorphous In–Zn oxide (In:Zn = 1:2)", "cell": {"name": "cell 7, site 103", "atoms_with_no_defect": "In24 Zn48 O84", "side_Å": 12.44, "film's_density_g/cm³": 6.17}, "charge": "0", "metals_about_the_vacant_site_in_the_perfect_film": "In3Zn2", "atoms_within_4_Å_of_the_defect_or_described_below,_by_their_numbers_in_this_cell,_xyz_in_Å": "the vacant site: 0.00 0.00 0.00; Zn 50: 1.31 -0.88 0.30; In 17: 0.15 0.23 -1.93; In 13: 0.18 2.27 0.71; Zn 39: -0.33 -0.72 2.29; In 10: -2.70 -0.28 -0.08; O 118: 0.28 1.15 2.48; O 133: 0.42 -2.31 1.53; O 109: 0.36 2.46 -1.39; O 142: -2.07 0.19 -1.96; O 87: -2.01 1.98 0.58; O 136: -2.27 -0.63 1.99; O 134: 2.35 2.13 0.38; O 126: -2.12 -2.36 -0.61; O 143: 2.76 -0.45 1.65; O 135: 2.60 -2.00 -0.57; O 74: -0.19 -1.51 -3.15; Zn 42: 2.43 1.92 -1.69; Zn 71: -1.02 -3.33 0.74; O 154: 2.24 0.24 -2.84; Zn 52: 2.20 0.96 2.85; Zn 51: -2.66 1.35 2.32", "about_this_form": ["In r²SCAN this form's highest filled level lies 0.3 to 0.7 eV under the conduction edge. ", "The film doesn't go back once this defect is undone, so its changes include a lasting rearrangement."], "atoms": [{"line": "O 1s of atom 143", "is": "the most changed O within 4 Å", "neighbours_(and_how_many_O_each_metal_has)": "Zn at 1.94 Å (4 O), Zn at 2.03 Å (3 O), In at 2.11 Å (5 O), Zn at 2.22 Å (5 O)", "from_the_defect_Å": 3.25, "in_the_perfect_film": "Zn at 2.01 Å (5 O), Zn at 2.03 Å (4 O), Zn at 2.12 Å (4 O), In at 2.13 Å (6 O)", "moved_from_there_Å": 0.36, "initial-state_shift_in_r²SCAN_eV": -0.3, "of_which_the_change_from_the_perfect_film_eV": -0.37, "shift_with_the_hole_eV": {"r²SCAN": -0.39, "LAK": -0.42, "HSE06": -0.43}}, {"line": "In 3d of atom 17", "is": "a metal with a share of the trapped electrons", "neighbours": "O at 2.15, 2.21, 2.28, 2.31 and 2.34 Å; nearest metal Zn at 2.74 Å", "from_the_defect_Å": 1.95, "in_the_perfect_film": "O at 2.13, 2.15, 2.17, 2.19, 2.20 and 2.23 Å; nearest metal Zn at 2.91 Å", "moved_from_there_Å": 0.27, "s_electrons_gained_in_r²SCAN": 0.1, "initial-state_shift_in_r²SCAN_eV": 0.02, "of_which_the_change_from_the_perfect_film_eV": 0.39, "shift_with_the_hole_eV": {"r²SCAN": -0.41, "LAK": -0.47, "HSE06": -0.55}}, {"line": "Zn 2p of atom 50", "is": "a metal with a share of the trapped electrons", "neighbours": "O at 1.92, 2.03 and 2.09 Å; nearest metal Zn at 2.58 Å", "from_the_defect_Å": 1.6, "in_the_perfect_film": "O at 1.89, 1.95, 2.01 and 2.03 Å; nearest metal Zn at 2.53 Å", "moved_from_there_Å": 0.45, "s_electrons_gained_in_r²SCAN": 0.07, "initial-state_shift_in_r²SCAN_eV": 0.6, "of_which_the_change_from_the_perfect_film_eV": 0.56, "shift_with_the_hole_eV": {"r²SCAN": -0.2, "LAK": -0.26, "HSE06": -0.28}}], "other_atoms_within_4_Å": {"columns": "the atom (and its neighbours), its distance from the defect in Å, its initial-state shift in r²SCAN, and the change in that from the perfect film, in eV", "rows": ["In 13 (5 O, was 6 O) 2.38 0.15 0.24", "Zn 39 (4 O, was 5 O) 2.42 0.15 0.17", "In 10 (5 O, was 6 O) 2.71 0.35 0.19", "O 118 (In2Zn2) 2.75 0.05 0.14", "O 133 (Zn4) 2.81 0.21 0.03", "O 109 (In2Zn2) 2.85 -0.03 -0.01", "O 142 (In2Zn) 2.85 -0.32 0.09", "O 87 (In2Zn2) 2.88 0.01 -0.03", "O 136 (InZn3) 3.09 0.50 0.04", "O 134 (In3Zn, was In3Zn2) 3.20 -0.20 -0.14", "O 126 (InZn3) 3.23 0.23 0.00", "O 135 (InZn3) 3.33 -0.18 -0.26", "O 74 (In2Zn2) 3.50 -0.05 -0.01", "Zn 42 (5 O) 3.53 -0.42 0.08", "Zn 71 (4 O) 3.56 0.06 0.00", "O 154 (InZn3) 3.62 -0.12 -0.19", "Zn 52 (4 O, was 5 O) 3.73 -0.10 -0.02", "Zn 51 (4 O) 3.78 0.01 -0.02"]}, "initial-state_shifts_in_r²SCAN_of_the_cell's_83_O": {"mean_change_from_the_perfect_film_of_the_12_within_4_Å_eV": -0.06, "greatest_eV": {"here": 0.59, "at_the_same_sites_in_the_perfect_film": 0.58}, "number_over_+0.8_eV": {"here": 0, "at_the_same_sites_in_the_perfect_film": 0}}, "mean_seconds_for_one_hole_on_16_vCPUs,_with_the_last_two_starting_from_r²SCAN's_orbitals": {"the start in PBEsol": 239, "r²SCAN": 382, "LAK": 444, "HSE06": 2343}, "run_times": ["r²SCAN ground state, with core levels and field gradients, in VASP, 2 runs (155 to 156 atoms): 571 to 590 s each on 16 vCPUs (AMD EPYC).", "single points with a core hole in r²SCAN, then LAK, then HSE06, in VASP, 3 runs (155 atoms): 3,212 to 3,531 s each on 16 vCPUs (AMD EPYC).", "LAK ground state, with core levels and field gradients, in VASP (155 atoms): 744 s on 16 vCPUs (AMD EPYC).", "HSE06 ground state, with core levels and field gradients, in VASP (155 atoms): 1,945 s on 16 vCPUs (AMD EPYC)."]}